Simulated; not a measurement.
{"formula": "Li2LaYTe4", "space_group": "P2/m", "property": "effective masses", "method": {"name": "r²SCAN+rVV10 without spin–orbit coupling or phonons, as the bare bands' conductivity masses, averaged over each edge's carriers at 300 K", "program": "The DFT code and BoltzTraP2 26.3.1", "known_error": "In our tests against HSE06 with spin–orbit coupling, r²SCAN's mean masses were 8% off for the electrons of 12 semiconductors and 13% off for the holes of nine, which were mostly too light."}, "notes": ["A carrier's mass is the harmonic mean over directions.", "The distance to the next band is the least at one k-point, among the states within 0.1 eV of the edge.", "Spin–orbit coupling on its heavy atoms can change the masses markedly.", "Coordinates of k are in the reciprocal axes of the conventional cell.", "The remaining notes are on the crystal's structure and ground state.", "The gap in r²SCAN+rVV10 is typically 20 to 30% too narrow, by our tests.", "With spin–orbit coupling a gap in r²SCAN+rVV10 is usually too narrow, so it needn't be nearer the real one than the gap without."], "values": {"electron_mass_mₑ": 0.47, "electron_masses_by_direction_mₑ": {"at 3° from c": 0.43, "along b": 0.45, "at 3° from the normal to the bc plane": 0.54}, "electron_density_of_states_mass_mₑ": 0.73, "effective_density_of_conduction_states_at_300_K_per_cm3": 1.6e+19, "conduction_bottom_at": "zone-boundary point k = (0.5, 0.5, −0.5)", "distance_to_the_next_conduction_band_eV": 0.05, "hole_mass_mₑ": 0.64, "hole_masses_by_direction_mₑ": {"normal to the bc plane": 0.29, "along c": 1.6, "along b": 1.6}, "hole_density_of_states_mass_mₑ": 1.5, "effective_density_of_valence_states_at_300_K_per_cm3": 4.6e+19, "valence_top_at": "Γ", "distance_to_the_next_valence_band_eV": 0.06}, "structure": {"cell": {"a": 7.487, "b": 4.429, "c": 7.682, "beta": 109.94}, "sites": [["Li", "1a", 0, 0, 0], ["Li", "1f", 0, 0.5, 0.5], ["La", "1e", 0.5, 0.5, 0], ["Y", "1g", 0.5, 0, 0.5], ["Te", "2m", 0.2377, 0, 0.7354], ["Te", "2n", 0.2431, 0.5, 0.2578]], "relaxed_in": "r²SCAN+rVV10", "starting_structure": "a calculated one from the Alexandria database"}, "ground_state": {"method": "r²SCAN+rVV10", "program": "dft", "energy_above_hull_meV_per_atom": 23, "magnetic_order": "none"}, "run_times": {"this_property": ["r²SCAN+rVV10 single point with band energies, 5 runs (8 atoms, 45 k-points): from 8 s (bands at 256 k-points) to 12 s (bands at 320 k-points) on 16 vCPUs (Intel Xeon), summing to 52 s.", "r²SCAN+rVV10 single point with band energies, 2 runs (8 atoms, 45 k-points): 8 s (bands at 1 k-point) and 11 s (bands at 14 k-points) on 4 vCPUs (Intel Xeon).", "BoltzTraP2, band interpolation and Boltzmann transport (8 atoms, 5 bands, 587 irreducible k-points): 28 s on 4 vCPUs (AMD EPYC).", "Together these used 17 vCPU-minutes."]}}